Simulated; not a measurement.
{"formula": "BaPb8As6", "space_group": "R-3", "property": "relaxed structure and formation energy", "method": {"name": "r²SCAN+rVV10", "program": "dft", "known_error": "On layered crystals in our tests, it missed measured formation enthalpies by 0.08 eV per atom and volumes by 1.9% on average. Its competing phases and elements may have used any of our builds. Put on one zero, their energies agreed within 0.13 meV per atom in nine of ten, but about one magnetic run in fifty ended in another state."}, "notes": ["A learned potential took the relaxation's first steps, and DFT finished it. No distortion of lower symmetry was looked for, except any that an order of spins or orbitals brings, so the crystal may be unstable against one.", "The values with spin–orbit coupling rest on a further run, with no atom moved. All the others leave it out. In our tests on four compounds of Pb, formation energies lay 0.12 eV per atom below measured enthalpies on average without the coupling, and 0.03 below with it.", "The hull is built from a list of measured and predicted phases of these elements, in the same method. Most of those were relaxed by a learned potential and then loosely by DFT, which in a few left the potential's cell as it was.", "Without spin–orbit coupling, which lowers free atoms of Tl, Pb, Bi and Po, the cohesive energy is too high.", "A label such as Pb1 counts that element's sites, in the structure's order.", "The formation energy is relative to bcc Ba, fcc Pb and grey As.", "Our list of phases has no other structure of this formula, so none was compared."], "caution": "Some of these results are doubtful; see the notes after them.", "values": {"formation_energy_eV_per_atom": -0.287, "energy_above_hull_meV_per_atom": 16, "cohesive_energy_eV_per_atom": 3.31, "band_gap_eV": 0.0, "states_at_fermi_level_per_eV_per_atom": 0.03, "unenhanced_sommerfeld_coefficient_mJ_per_K2_per_mol_of_atoms": 0.07, "density_g_per_cm3": 8.19, "volume_Å3_per_atom": 30.33, "magnetic_order": "none", "formation_energy_with_spin_orbit_eV_per_atom": -0.235, "band_gap_with_spin_orbit_eV": 0.0, "states_at_fermi_level_with_spin_orbit_per_eV_per_atom": 0.09, "dimensions_of_bonding": 2, "is_polar": false, "nearest_neighbours_Å": {"Pb–As": 2.82, "Ba–As": 3.21}, "neighbours": {"Ba": "6 As at 3.21 Å [BaAs₆ octahedron]", "Pb1": "6 As (3 at 3.08 and 3 at 3.10 Å) [PbAs₆ octahedron, angles 84 to 98°]", "Pb2": "3 As (1 at 2.82 and 2 at 2.88 Å) [PbAs₃ trigonal pyramid]", "As": "5 Pb at 2.82 to 3.10 Å and 1 Ba at 3.21 Å"}, "shortest_distances_of_other_pairs_Å": {"Pb–Pb": 3.77}, "lowest_mixture_of_other_formulas": [{"formula": "Pb3As2", "space_group": "R-3m", "share_of_atoms": 0.667, "formation_energy_eV_per_atom": -0.105, "structure_is_from": "Alexandria"}, {"formula": "BaPb2As2", "space_group": "R-3m", "share_of_atoms": 0.333, "formation_energy_eV_per_atom": -0.701, "structure_is_from": "Alexandria"}], "energy_above_that_mixture_meV_per_atom": 16}, "structure": {"cell": {"a": 7.343, "c": 29.228}, "sites": [["Ba", "3a", 0, 0, 0], ["Pb", "6c", 0, 0, 0.3335], ["Pb", "18f", 0.0021, 0.3266, 0.1171], ["As", "18f", 0.0026, 0.3488, 0.9334]], "relaxed_in": "r²SCAN+rVV10", "before_relaxation": {"source": "a calculated one from the Alexandria database", "space_group": "R-3", "cell": {"a": 7.457, "c": 29.537}, "sites": [["Ba", "3a", 0, 0, 0], ["Pb", "6c", 0, 0, 0.3334], ["Pb", "18f", 0.0017, 0.3258, 0.1167], ["As", "18f", 0.0021, 0.349, 0.9336]]}}, "notes_on_the_results": {"notes": ["The states at the Fermi level are averaged over about 0.1 eV. Its bands overlap so little that this average may be what gives it most of them, so they and the Sommerfeld coefficient are only rough.", "Through its 6 As, Ba shares edges with 12 Pb, and corners with 6 Pb. Through its 6 As, Pb1 shares edges with 3 Ba and 9 Pb, and corners with 6 Pb (Pb–As–Pb 171°). Through its 3 As, Pb2 shares edges with 1 Ba and 2 Pb, and corners with 1 Ba and 8 Pb (Pb–As–Pb 92 to 171°).", "The strongest bonds, judged by their lengths, form layers, and the shortest contact between those is Pb–Pb at 3.77 Å.", "The relaxed crystal is itself among the listed phases, one from Alexandria.", "No moments survive from a start with parallel spins.", "Any gap is under 0.05 eV, as the valence and conduction bands touch or nearly do.", "With spin–orbit coupling any gap is at most 0.01 eV.", "Its bands, in r²SCAN+rVV10, touch or overlap only slightly, and that functional can close a real gap."]}, "run_times": {"relaxation_and_ground_state": ["The learned potential PET-MAD, first guess at the structure, which DFT may not use (15 atoms): 13 s on 4 vCPUs (Intel Xeon).", "r²SCAN+rVV10 single point, 3 runs (15 atoms): from 10 s (32 k-points, light settings) to 32 s (25 k-points, spin-polarised) on 4 vCPUs (Intel Xeon), summing to 71 s.", "r²SCAN+rVV10 relaxation, 2 runs (15 atoms): 7 s (49 k-points, 7 steps) and 15 s (81 k-points, 5 steps) on 16 vCPUs.", "r²SCAN+rVV10 single point with band energies, 3 runs (15 atoms, 81 k-points): from 7 s (bands at 35 k-points) to 18 s (bands at 30 k-points) on 16 vCPUs, summing to 33 s.", "r²SCAN+rVV10 single point with density of states (15 atoms, 49 k-points, 392-point k-mesh for the density of states): 28 s on 16 vCPUs (Intel Xeon).", "r²SCAN+rVV10+SOC single point with density of states (15 atoms, 49 k-points, 392-point k-mesh for the density of states): 7.8 min on 16 vCPUs (Intel Xeon).", "r²SCAN+rVV10+SOC single point with band energies (15 atoms, 49 k-points, bands at 9 k-points): 25 s on 16 vCPUs (Intel Xeon).", "Together these used 2.6 vCPU-hours."]}}